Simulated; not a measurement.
{"material": "amorphous Si₀.₈Ta₀.₂O₁.₅₃N₀.₃₈ on GaSb", "family": "amorphous insulators on silicon, germanium and other cubic channels", "design": {"channel": "GaSb", "host": "Si", "guest": "Ta", "share": 0.2, "nitrogen": 0.2}, "what": "one periodic stack of amorphous Si₀.₈Ta₀.₂O₁.₅₃N₀.₃₈ and GaSb(001), with two interfaces", "formula": "Ga48Ta12N26O99Sb40Si48", "method": "A stack is periodic, with two abrupt interfaces on GaSb(001), and has no native oxide, interlayer, hydrogen or fixed charge. Both of the channel's faces end in Ga. The insulator has just enough extra anions to take the electrons of the faces' cut bonds. The insulator was melted and quenched between the faces by the learned potential PET-MAD, with every mass set to 25 u, under restraints that keep the channel whole, its back bonds free of anions, the anions apart and the film unpolarised. Then r²SCAN relaxed it for up to about eight steps at one k-point, with the channel's inner planes held, and lined up the two sides by the potentials at their atoms. The insulator's edges are medians over 6 cells of the glass alone, which PET-MAD quenched and r²SCAN relaxed. They are from PBE0 with 1/ε∞ of exact exchange, in one snapshot of PET-MAD's zero-point and 300 K vibrations. The channel's edges are HSE06's at r²SCAN's lattice, with the valence edge raised as spin–orbit coupling raises r²SCAN's. The code is our DFT code, but for the channel's lattice and spin–orbit shift and the glass's ε∞, which are VASP's.", "check_against_measurements": {"summary": "This method failed its check, against internal photoemission from one group on 12 channels and photoemission from seven groups on silicon. Between channels, a change in the insulator's conduction edge over the channel's valence edge was 0.68 eV off (root mean square), where 0.5 was allowed and predicting no change gives 0.70. A change of insulator was 0.69 eV off for electrons, against 0.64, and 0.87 for holes, against 0.92. Without silica, both were about twice as far off as predicting no change. Against internal photoemission, the conduction edges of insulators other than silica lay 0.5 eV too low on silicon, on average, and 0.5 eV too high on germanium. Barriers for holes were 0.7 eV too high on average, and Al₂O₃'s and HfO₂'s on silicon 0.9 to 2.3 eV too high. Nine of the alloy channels weren't compared, SiGe among them. The channel's gap, which the barrier for electrons subtracts, is unchecked, as are the density, the permittivity and the bonds.", "properties": {}}, "caveats": ["The potential feels no long-range field, and it sets where the ions near the interface end up, and so the interface's dipole. Melting eight pairs again in r²SCAN moved their mean barriers by up to 0.7 eV, and the standard errors leave that out.", "A stack has a gap if r²SCAN gives it over 0.3 eV at its one k-point. The others are averaged in, and the mean is unsound if they are the majority.", "By our own rule, a cell is partly crystallised if its cations' strongest Bragg peak is over half a perfect crystal's. Glassy ones have 0.15 to 0.4 of it, and some lie between.", "The hybrid's gaps of these glasses can miss those of real films by about 2 eV either way. Silica's is 9.9 eV against a measured 8.9 (Afanas'ev and Stesmans, 2000)."], "this_stack": {"electron_barrier_ev": 2.601, "hole_barrier_ev": 3.246, "r2scan_gap_at_one_k_point_ev": 0.734}, "mean_of_all_stacks": {"electron_barrier_ev": 2.53, "hole_barrier_ev": 3.318, "percent_with_a_gap": 70.0}, "partly_crystallised": false, "strongest_bragg_peak_of_the_cations": 0.135, "mean_atom_of_the_channel_faces": {"bonds_to_insulator_anions": 1.75, "bonds_to_insulator_cations": 0.062, "bonds_along_the_face": 0.0, "share_with_under_four_bonds": 0.438}, "largest_force_left_ev_angstrom": 0.202, "quench_ps": 13.8, "structure_from_learned_potential": {"lattice_angstrom": [[12.272, 0.0, 0.0], [0.0, 12.272, 0.0], [0.0, 0.0, 35.744]], "sites_fractional": [["Ga", 0.0092, 0.0303, 0.4134], ["Ga", 0.3325, 0.204, 0.4439], ["Ga", 0.036, 0.5129, 0.4216], ["Ga", 0.2238, 0.7218, 0.4361], ["Ga", 0.5536, 0.0824, 0.4304], ["Ga", 0.7869, 0.255, 0.443], ["Ga", 0.5038, 0.4632, 0.431], ["Ga", 0.7366, 0.7149, 0.4173], ["Sb", 0.1486, 0.3521, 0.393], ["Sb", 0.3888, 0.1198, 0.3801], ["Sb", 0.1264, 0.8659, 0.3873], ["Sb", 0.3759, 0.6157, 0.3953], ["Sb", 0.6333, 0.3679, 0.381], ["Sb", 0.8615, 0.1467, 0.3817], ["Sb", 0.623, 0.886, 0.3936], ["Sb", 0.8909, 0.6198, 0.381], ["Ga", 0.0087, 0.2606, 0.344], ["Ga", 0.2484, 0.9951, 0.3431], ["Ga", 0.0058, 0.7551, 0.3407], ["Ga", 0.2481, 0.4959, 0.3471], ["Ga", 0.504, 0.2576, 0.3403], ["Ga", 0.7471, 0.9981, 0.3442], ["Ga", 0.4967, 0.7505, 0.3482], ["Ga", 0.7481, 0.4973, 0.3414], ["Sb", 0.125, 0.125, 0.3004], ["Sb", 0.375, 0.375, 0.3004], ["Sb", 0.125, 0.625, 0.3004], ["Sb", 0.375, 0.875, 0.3004], ["Sb", 0.625, 0.125, 0.3004], ["Sb", 0.875, 0.375, 0.3004], ["Sb", 0.625, 0.625, 0.3004], ["Sb", 0.875, 0.875, 0.3004], ["Ga", 0.0, 0.0, 0.2575], ["Ga", 0.25, 0.25, 0.2575], ["Ga", 0.0, 0.5, 0.2575], ["Ga", 0.25, 0.75, 0.2575], ["Ga", 0.5, 0.0, 0.2575], ["Ga", 0.75, 0.25, 0.2575], ["Ga", 0.5, 0.5, 0.2575], ["Ga", 0.75, 0.75, 0.2575], ["Sb", 0.125, 0.375, 0.2146], ["Sb", 0.375, 0.125, 0.2146], ["Sb", 0.125, 0.875, 0.2146], ["Sb", 0.375, 0.625, 0.2146], ["Sb", 0.625, 0.375, 0.2146], ["Sb", 0.875, 0.125, 0.2146], ["Sb", 0.625, 0.875, 0.2146], ["Sb", 0.875, 0.625, 0.2146], ["Ga", 0.0, 0.25, 0.1717], ["Ga", 0.25, 0.0, 0.1717], ["Ga", 0.0, 0.75, 0.1717], ["Ga", 0.25, 0.5, 0.1717], ["Ga", 0.5, 0.25, 0.1717], ["Ga", 0.75, 0.0, 0.1717], ["Ga", 0.5, 0.75, 0.1717], ["Ga", 0.75, 0.5, 0.1717], ["Sb", 0.125, 0.125, 0.1287], ["Sb", 0.375, 0.375, 0.1287], ["Sb", 0.125, 0.625, 0.1287], ["Sb", 0.375, 0.875, 0.1287], ["Sb", 0.625, 0.125, 0.1287], ["Sb", 0.875, 0.375, 0.1287], ["Sb", 0.625, 0.625, 0.1287], ["Sb", 0.875, 0.875, 0.1287], ["Ga", 0.9893, 0.007, 0.084], ["Ga", 0.2431, 0.2578, 0.086], ["Ga", 0.0055, 0.498, 0.0861], ["Ga", 0.2583, 0.7422, 0.0839], ["Ga", 0.4974, 0.0011, 0.0865], ["Ga", 0.7531, 0.2444, 0.0869], ["Ga", 0.4967, 0.5067, 0.0858], ["Ga", 0.7582, 0.7458, 0.0844], ["Sb", 0.1385, 0.3902, 0.0398], ["Sb", 0.3679, 0.1332, 0.0426], ["Sb", 0.1146, 0.8695, 0.0433], ["Sb", 0.3744, 0.6177, 0.0384], ["Sb", 0.6073, 0.3535, 0.0497], ["Sb", 0.8705, 0.1364, 0.0376], ["Sb", 0.6279, 0.8847, 0.0449], ["Sb", 0.902, 0.6314, 0.042], ["Ga", 0.0069, 0.2718, 0.9971], ["Ga", 0.1911, 0.0464, 0.0128], ["Ga", 0.012, 0.7805, 0.985], ["Ga", 0.2751, 0.4677, 0.9811], ["Ga", 0.463, 0.2697, 0.9944], ["Ga", 0.7107, 0.0333, 0.9989], ["Ga", 0.4954, 0.768, 0.0032], ["Ga", 0.7393, 0.5041, 0.0298], ["N", 0.9595, 0.1459, 0.6562], ["O", 0.0476, 0.1832, 0.5131], ["O", 0.6362, 0.2986, 0.8667], ["N", 0.8269, 0.7562, 0.6272], ["O", 0.3137, 0.1136, 0.8015], ["O", 0.5427, 0.7397, 0.8274], ["N", 0.4542, 0.1243, 0.4693], ["O", 0.2269, 0.6124, 0.8979], ["Si", 0.9156, 0.1662, 0.5145], ["O", 0.2439, 0.526, 0.8311], ["O", 0.1165, 0.6116, 0.456], ["Si", 0.2525, 0.8988, 0.508], ["O", 0.7678, 0.3452, 0.8152], ["Si", 0.7763, 0.8359, 0.9516], ["Si", 0.7629, 0.2443, 0.5755], ["Si", 0.5132, 0.4277, 0.9369], ["O", 0.5297, 0.2269, 0.5275], ["O", 0.0272, 0.8058, 0.8129], ["N", 0.0953, 0.7564, 0.9409], ["O", 0.6714, 0.9025, 0.5939], ["O", 0.4105, 0.7999, 0.8876], ["O", 0.9323, 0.9964, 0.829], ["N", 0.6277, 0.3733, 0.6461], ["Si", 0.9328, 0.2791, 0.6425], ["N", 0.6019, 0.4935, 0.8353], ["Si", 0.2984, 0.6143, 0.8596], ["O", 0.1903, 0.6186, 0.6596], ["O", 0.2254, 0.8798, 0.8917], ["Si", 0.8552, 0.0543, 0.6519], ["Si", 0.6514, 0.2111, 0.946], ["Si", 0.8891, 0.5932, 0.5221], ["O", 0.8589, 0.8545, 0.5588], ["Ta", 0.2579, 0.0435, 0.6542], ["Si", 0.3124, 0.838, 0.8611], ["O", 0.5492, 0.0161, 0.5503], ["N", 0.2256, 0.9484, 0.759], ["Si", 0.4854, 0.8692, 0.916], ["O", 0.547, 0.0391, 0.6254], ["N", 0.995, 0.8767, 0.7423], ["Si", 0.8177, 0.4069, 0.7106], ["O", 0.5879, 0.5993, 0.6493], ["Ta", 0.3308, 0.2409, 0.8315], ["N", 0.049, 0.4209, 0.8803], ["Si", 0.0942, 0.6882, 0.6407], ["Si", 0.5547, 0.6199, 0.8487], ["O", 0.1417, 0.7371, 0.7504], ["O", 0.5645, 0.5512, 0.9373], ["O", 0.5262, 0.4936, 0.5913], ["Si", 0.5357, 0.3779, 0.8527], ["O", 0.8775, 0.6265, 0.5648], ["Ta", 0.1504, 0.873, 0.7249], ["Si", 0.0681, 0.6186, 0.5], ["Ta", 0.8125, 0.6416, 0.8942], ["N", 0.7158, 0.8859, 0.8286], ["O", 0.7791, 0.5759, 0.941], ["Si", 0.6357, 0.8048, 0.854], ["Si", 0.088, 0.1011, 0.9388], ["N", 0.7864, 0.5232, 0.6226], ["O", 0.2728, 0.7295, 0.8396], ["O", 0.906, 0.0497, 0.5361], ["O", 0.2422, 0.8086, 0.4763], ["O", 0.0958, 0.0955, 0.446], ["O", 0.7361, 0.1369, 0.8322], ["N", 0.9672, 0.3271, 0.9474], ["O", 0.3401, 0.9254, 0.829], ["O", 0.8439, 0.2695, 0.61], ["Ta", 0.442, 0.0895, 0.5227], ["Ta", 0.6592, 0.2453, 0.6781], ["O", 0.5907, 0.1439, 0.9128], ["N", 0.5964, 0.4309, 0.4748], ["O", 0.0943, 0.1358, 0.9845], ["Si", 0.8932, 0.2347, 0.9213], ["O", 0.0531, 0.5442, 0.9407], ["O", 0.4675, 0.2951, 0.5974], ["N", 0.8646, 0.9595, 0.6876], ["O", 0.245, 0.1917, 0.4848], ["O", 0.954, 0.6518, 0.7669], ["O", 0.598, 0.872, 0.8918], ["N", 0.1894, 0.1643, 0.9176], ["O", 0.3715, 0.5832, 0.5275], ["O", 0.9674, 0.1238, 0.9217], ["O", 0.9609, 0.6341, 0.8738], ["Si", 0.6634, 0.6149, 0.9597], ["Ta", 0.8911, 0.8022, 0.6759], ["N", 0.6718, 0.6751, 0.8717], ["N", 0.5314, 0.1728, 0.6872], ["O", 0.024, 0.8864, 0.8805], ["Si", 0.5736, 0.3745, 0.6014], ["O", 0.438, 0.9925, 0.917], ["O", 0.0479, 0.3267, 0.6285], ["O", 0.9558, 0.6947, 0.5], ["O", 0.902, 0.4485, 0.7425], ["O", 0.2357, 0.9576, 0.6108], ["N", 0.408, 0.3958, 0.9669], ["O", 0.2204, 0.4086, 0.6603], ["Si", 0.6891, 0.5083, 0.653], ["Si", 0.4828, 0.5834, 0.6219], ["O", 0.6685, 0.3352, 0.5727], ["O", 0.1507, 0.7578, 0.6062], ["O", 0.1974, 0.303, 0.8052], ["O", 0.002, 0.0938, 0.7269], ["O", 0.2398, 0.6092, 0.9702], ["Si", 0.9163, 0.9894, 0.7313], ["O", 0.1637, 0.9967, 0.5063], ["Si", 0.4615, 0.1188, 0.9125], ["O", 0.37, 0.9545, 0.511], ["O", 0.7286, 0.9578, 0.9549], ["O", 0.2454, 0.5304, 0.5957], ["N", 0.191, 0.3809, 0.9451], ["Ta", 0.5428, 0.2806, 0.4789], ["Si", 0.7193, 0.4934, 0.4681], ["O", 0.8708, 0.1664, 0.4727], ["O", 0.1591, 0.6439, 0.5302], ["O", 0.6738, 0.7477, 0.9597], ["N", 0.8178, 0.4949, 0.8658], ["O", 0.052, 0.7757, 0.6723], ["O", 0.6168, 0.153, 0.9854], ["Si", 0.2562, 0.9949, 0.8026], ["O", 0.7042, 0.1253, 0.5815], ["Ta", 0.1408, 0.4158, 0.8338], ["O", 0.7814, 0.2075, 0.9438], ["O", 0.9942, 0.5102, 0.5114], ["N", 0.174, 0.1855, 0.6709], ["O", 0.6432, 0.5853, 0.0026], ["O", 0.408, 0.1899, 0.9472], ["Si", 0.9136, 0.5306, 0.7779], ["N", 0.451, 0.321, 0.8213], ["O", 0.3712, 0.1441, 0.6322], ["O", 0.6085, 0.3375, 0.9485], ["Si", 0.9548, 0.5066, 0.8586], ["Si", 0.1121, 0.868, 0.9136], ["Si", 0.7506, 0.2586, 0.849], ["Si", 0.864, 0.6226, 0.6103], ["O", 0.2571, 0.3375, 0.8703], ["O", 0.8268, 0.7907, 0.9123], ["N", 0.3788, 0.9935, 0.6785], ["N", 0.6434, 0.2009, 0.4476], ["Si", 0.0357, 0.9175, 0.8371], ["N", 0.0023, 0.4823, 0.8127], ["O", 0.8054, 0.405, 0.45], ["Si", 0.1556, 0.6313, 0.9364], ["Si", 0.3587, 0.2263, 0.5956], ["O", 0.4744, 0.3983, 0.8942], ["Si", 0.1705, 0.2994, 0.6421], ["O", 0.8905, 0.3513, 0.6774], ["O", 0.4717, 0.8196, 0.957], ["O", 0.4155, 0.6755, 0.5978], ["O", 0.7457, 0.1283, 0.6585], ["O", 0.3456, 0.1509, 0.5589], ["O", 0.1253, 0.9895, 0.6819], ["Si", 0.4723, 0.0824, 0.6598], ["Ta", 0.7899, 0.0051, 0.8128], ["O", 0.1023, 0.9696, 0.9431], ["Si", 0.7398, 0.4723, 0.8272], ["O", 0.8182, 0.0124, 0.7605], ["O", 0.9929, 0.6182, 0.6262], ["Ta", 0.2931, 0.6424, 0.5618], ["O", 0.1405, 0.9906, 0.8259], ["O", 0.8401, 0.2495, 0.5387], ["Si", 0.931, 0.9635, 0.5682], ["Si", 0.1671, 0.8737, 0.5854], ["O", 0.4291, 0.5919, 0.8628], ["Si", 0.1372, 0.1178, 0.4881], ["O", 0.8291, 0.721, 0.7088], ["O", 0.6839, 0.5981, 0.4414], ["O", 0.4165, 0.3354, 0.4497], ["O", 0.0587, 0.9346, 0.5724], ["Ta", 0.2841, 0.2779, 0.9201], ["Si", 0.0635, 0.4147, 0.9289], ["Si", 0.0615, 0.1152, 0.6862], ["O", 0.732, 0.306, 0.7208], ["O", 0.8518, 0.2579, 0.8787], ["O", 0.2417, 0.8341, 0.5495], ["O", 0.8728, 0.8266, 0.9826], ["N", 0.8693, 0.9798, 0.6119], ["Si", 0.6211, 0.024, 0.5885], ["O", 0.2423, 0.2798, 0.604], ["O", 0.7771, 0.5499, 0.5045], ["Si", 0.2623, 0.5204, 0.6413], ["O", 0.7372, 0.5021, 0.6962], ["Si", 0.7953, 0.8622, 0.5991], ["Si", 0.0221, 0.7614, 0.7704], ["O", 0.7896, 0.5464, 0.7937], ["O", 0.3899, 0.5321, 0.65], ["O", 0.3924, 0.1715, 0.8779]]}, "structure_after_r2scan": {"lattice_angstrom": [[12.272, 0.0, 0.0], [0.0, 12.272, 0.0], [0.0, 0.0, 35.744]], "sites_fractional": [["Ga", 0.0252, 0.0358, 0.4156], ["Ga", 0.3422, 0.195, 0.4435], ["Ga", 0.0425, 0.5095, 0.4189], ["Ga", 0.2286, 0.7243, 0.4333], ["Ga", 0.5728, 0.0752, 0.4337], ["Ga", 0.7988, 0.2445, 0.4451], ["Ga", 0.5172, 0.4571, 0.4297], ["Ga", 0.7448, 0.7116, 0.4183], ["Sb", 0.1551, 0.3503, 0.3918], ["Sb", 0.4023, 0.1105, 0.3803], ["Sb", 0.1303, 0.8679, 0.3869], ["Sb", 0.3827, 0.6132, 0.3958], ["Sb", 0.6435, 0.3588, 0.3808], ["Sb", 0.8728, 0.1437, 0.3835], ["Sb", 0.63, 0.8841, 0.3952], ["Sb", 0.8956, 0.6179, 0.3797], ["Ga", 0.0112, 0.2623, 0.3436], ["Ga", 0.2528, 0.9984, 0.3429], ["Ga", 0.008, 0.758, 0.3403], ["Ga", 0.2518, 0.4986, 0.3467], ["Ga", 0.5034, 0.2575, 0.3403], ["Ga", 0.7513, 0.0002, 0.3449], ["Ga", 0.4984, 0.7509, 0.3483], ["Ga", 0.7478, 0.4977, 0.3411], ["Sb", 0.125, 0.125, 0.3004], ["Sb", 0.375, 0.375, 0.3004], ["Sb", 0.125, 0.625, 0.3004], ["Sb", 0.375, 0.875, 0.3004], ["Sb", 0.625, 0.125, 0.3004], ["Sb", 0.875, 0.375, 0.3004], ["Sb", 0.625, 0.625, 0.3004], ["Sb", 0.875, 0.875, 0.3004], ["Ga", 0.0, 0.0, 0.2575], ["Ga", 0.25, 0.25, 0.2575], ["Ga", 0.0, 0.5, 0.2575], ["Ga", 0.25, 0.75, 0.2575], ["Ga", 0.5, 0.0, 0.2575], ["Ga", 0.75, 0.25, 0.2575], ["Ga", 0.5, 0.5, 0.2575], ["Ga", 0.75, 0.75, 0.2575], ["Sb", 0.125, 0.375, 0.2146], ["Sb", 0.375, 0.125, 0.2146], ["Sb", 0.125, 0.875, 0.2146], ["Sb", 0.375, 0.625, 0.2146], ["Sb", 0.625, 0.375, 0.2146], ["Sb", 0.875, 0.125, 0.2146], ["Sb", 0.625, 0.875, 0.2146], ["Sb", 0.875, 0.625, 0.2146], ["Ga", 0.0, 0.25, 0.1717], ["Ga", 0.25, 0.0, 0.1717], ["Ga", 0.0, 0.75, 0.1717], ["Ga", 0.25, 0.5, 0.1717], ["Ga", 0.5, 0.25, 0.1717], ["Ga", 0.75, 0.0, 0.1717], ["Ga", 0.5, 0.75, 0.1717], ["Ga", 0.75, 0.5, 0.1717], ["Sb", 0.125, 0.125, 0.1287], ["Sb", 0.375, 0.375, 0.1287], ["Sb", 0.125, 0.625, 0.1287], ["Sb", 0.375, 0.875, 0.1287], ["Sb", 0.625, 0.125, 0.1287], ["Sb", 0.875, 0.375, 0.1287], ["Sb", 0.625, 0.625, 0.1287], ["Sb", 0.875, 0.875, 0.1287], ["Ga", 0.9912, 0.0036, 0.0833], ["Ga", 0.2422, 0.2545, 0.0864], ["Ga", 0.008, 0.4957, 0.0854], ["Ga", 0.2566, 0.745, 0.0836], ["Ga", 0.4945, 0.0024, 0.0866], ["Ga", 0.7558, 0.2408, 0.0874], ["Ga", 0.4899, 0.5141, 0.0869], ["Ga", 0.7558, 0.7483, 0.085], ["Sb", 0.1295, 0.3752, 0.0387], ["Sb", 0.3637, 0.1303, 0.0425], ["Sb", 0.1102, 0.864, 0.041], ["Sb", 0.3639, 0.6135, 0.0377], ["Sb", 0.6094, 0.3597, 0.0536], ["Sb", 0.8617, 0.126, 0.0368], ["Sb", 0.6227, 0.8809, 0.0455], ["Sb", 0.8974, 0.6295, 0.042], ["Ga", 0.9945, 0.255, 0.996], ["Ga", 0.1886, 0.0412, 0.0116], ["Ga", 0.9893, 0.7627, 0.9871], ["Ga", 0.2545, 0.4345, 0.9782], ["Ga", 0.4648, 0.2854, 0.0052], ["Ga", 0.6969, 0.0279, 0.9983], ["Ga", 0.4911, 0.7623, 0.0048], ["Ga", 0.7336, 0.5064, 0.0276], ["N", 0.9582, 0.1219, 0.6558], ["O", 0.059, 0.1837, 0.5142], ["O", 0.6189, 0.278, 0.8676], ["N", 0.8049, 0.7393, 0.6208], ["O", 0.2917, 0.0916, 0.8027], ["O", 0.52, 0.7222, 0.8287], ["N", 0.4636, 0.1183, 0.4681], ["O", 0.2082, 0.5897, 0.9003], ["Si", 0.9278, 0.1578, 0.5158], ["O", 0.2221, 0.5109, 0.8324], ["O", 0.1229, 0.6081, 0.4522], ["Si", 0.244, 0.8932, 0.5074], ["O", 0.7512, 0.3269, 0.8168], ["Si", 0.7562, 0.8282, 0.951], ["Si", 0.765, 0.2259, 0.5747], ["Si", 0.4945, 0.4172, 0.9387], ["O", 0.4991, 0.2346, 0.527], ["O", 0.0084, 0.7769, 0.8146], ["N", 0.0752, 0.7317, 0.9436], ["O", 0.6583, 0.8914, 0.5871], ["O", 0.392, 0.7778, 0.8925], ["O", 0.9144, 0.9691, 0.8295], ["N", 0.6301, 0.3503, 0.6447], ["Si", 0.9291, 0.2556, 0.6438], ["N", 0.5829, 0.4757, 0.8368], ["Si", 0.2775, 0.5969, 0.8617], ["O", 0.1832, 0.5993, 0.6609], ["O", 0.208, 0.8624, 0.8972], ["Si", 0.852, 0.0314, 0.6523], ["Si", 0.6222, 0.2046, 0.9486], ["Si", 0.9068, 0.584, 0.5211], ["O", 0.8501, 0.8484, 0.5548], ["Ta", 0.2538, 0.0198, 0.658], ["Si", 0.2945, 0.8207, 0.8663], ["O", 0.5332, 0.0217, 0.5487], ["N", 0.2242, 0.9169, 0.7619], ["Si", 0.4683, 0.8572, 0.9174], ["O", 0.544, 0.0274, 0.6239], ["N", 0.9903, 0.8595, 0.7456], ["Si", 0.8065, 0.3867, 0.7109], ["O", 0.586, 0.5751, 0.6461], ["Ta", 0.309, 0.2269, 0.8283], ["N", 0.0293, 0.404, 0.879], ["Si", 0.096, 0.6783, 0.6414], ["Si", 0.5343, 0.6022, 0.8498], ["O", 0.1242, 0.7101, 0.7526], ["O", 0.5433, 0.5428, 0.9377], ["O", 0.5195, 0.4618, 0.5908], ["Si", 0.5184, 0.3594, 0.8547], ["O", 0.8985, 0.6077, 0.5648], ["Ta", 0.1441, 0.8463, 0.7278], ["Si", 0.0837, 0.6103, 0.4968], ["Ta", 0.7937, 0.6302, 0.8945], ["N", 0.6961, 0.8662, 0.8279], ["O", 0.7591, 0.5656, 0.9413], ["Si", 0.6144, 0.7881, 0.8542], ["Si", 0.0516, 0.0724, 0.9394], ["N", 0.7869, 0.5036, 0.6197], ["O", 0.2511, 0.7149, 0.8439], ["O", 0.9225, 0.0439, 0.539], ["O", 0.2322, 0.8008, 0.4763], ["O", 0.1154, 0.1108, 0.4453], ["O", 0.7203, 0.1166, 0.8311], ["N", 0.9463, 0.305, 0.9464], ["O", 0.3255, 0.9092, 0.8348], ["O", 0.8438, 0.249, 0.6099], ["Ta", 0.4231, 0.0903, 0.5203], ["Ta", 0.658, 0.2254, 0.6788], ["O", 0.5498, 0.1423, 0.9176], ["N", 0.606, 0.4274, 0.4753], ["O", 0.0858, 0.1203, 0.9825], ["Si", 0.8659, 0.2121, 0.9233], ["O", 0.0333, 0.5181, 0.9416], ["O", 0.4671, 0.2632, 0.6003], ["N", 0.8664, 0.9333, 0.6864], ["O", 0.2684, 0.171, 0.4895], ["O", 0.9271, 0.637, 0.7662], ["O", 0.5785, 0.8577, 0.8918], ["N", 0.131, 0.1315, 0.908], ["O", 0.3597, 0.4832, 0.5331], ["O", 0.924, 0.0937, 0.9305], ["O", 0.9431, 0.6182, 0.8755], ["Si", 0.6427, 0.6063, 0.9591], ["Ta", 0.894, 0.7817, 0.6664], ["N", 0.6509, 0.6594, 0.8726], ["N", 0.5288, 0.1564, 0.6864], ["O", 0.0079, 0.8594, 0.8814], ["Si", 0.5711, 0.3451, 0.6009], ["O", 0.4155, 0.9773, 0.9138], ["O", 0.0444, 0.3109, 0.6335], ["O", 0.975, 0.6893, 0.5018], ["O", 0.8891, 0.4301, 0.7428], ["O", 0.2273, 0.9301, 0.616], ["N", 0.4012, 0.3894, 0.9727], ["O", 0.2171, 0.3903, 0.6663], ["Si", 0.6895, 0.486, 0.6501], ["Si", 0.4796, 0.5549, 0.6201], ["O", 0.6658, 0.3117, 0.5712], ["O", 0.1513, 0.7318, 0.6042], ["O", 0.1848, 0.2977, 0.7999], ["O", 0.9875, 0.0747, 0.7278], ["O", 0.2177, 0.5781, 0.972], ["Si", 0.9077, 0.9645, 0.7313], ["O", 0.1529, 0.9898, 0.5046], ["Si", 0.4247, 0.1057, 0.9134], ["O", 0.3608, 0.9518, 0.507], ["O", 0.7063, 0.9495, 0.9544], ["O", 0.2298, 0.4982, 0.5992], ["N", 0.1691, 0.3491, 0.9431], ["Ta", 0.547, 0.2792, 0.4801], ["Si", 0.7309, 0.4867, 0.4683], ["O", 0.8866, 0.1526, 0.4735], ["O", 0.1828, 0.626, 0.5255], ["O", 0.6536, 0.7392, 0.9593], ["N", 0.7983, 0.4824, 0.8661], ["O", 0.0619, 0.7731, 0.6715], ["O", 0.5955, 0.1475, 0.9889], ["Si", 0.2428, 0.9691, 0.8053], ["O", 0.7056, 0.107, 0.5794], ["Ta", 0.1197, 0.3999, 0.8315], ["O", 0.7507, 0.195, 0.9443], ["O", 0.0097, 0.5018, 0.5081], ["N", 0.1687, 0.1659, 0.6745], ["O", 0.627, 0.5797, 0.0027], ["O", 0.3484, 0.1607, 0.9459], ["Si", 0.8924, 0.5148, 0.7779], ["N", 0.4345, 0.3024, 0.8229], ["O", 0.3621, 0.1229, 0.6343], ["O", 0.5941, 0.334, 0.9514], ["Si", 0.9354, 0.4924, 0.859], ["Si", 0.0908, 0.8435, 0.9161], ["Si", 0.7324, 0.2368, 0.8495], ["Si", 0.8557, 0.6098, 0.608], ["O", 0.2249, 0.3101, 0.8668], ["O", 0.8047, 0.7807, 0.9115], ["N", 0.3802, 0.973, 0.6788], ["N", 0.6572, 0.1921, 0.4539], ["Si", 0.0183, 0.8902, 0.8379], ["N", 0.9808, 0.4705, 0.8129], ["O", 0.8162, 0.3954, 0.4519], ["Si", 0.1347, 0.6067, 0.9385], ["Si", 0.3507, 0.2062, 0.598], ["O", 0.4595, 0.3828, 0.8961], ["Si", 0.1674, 0.2812, 0.6471], ["O", 0.8759, 0.3212, 0.6787], ["O", 0.458, 0.8242, 0.9605], ["O", 0.4125, 0.6391, 0.5922], ["O", 0.7437, 0.1063, 0.6599], ["O", 0.3291, 0.1352, 0.5614], ["O", 0.1235, 0.9721, 0.6878], ["Si", 0.4695, 0.0645, 0.6594], ["Ta", 0.7733, 0.9831, 0.8119], ["O", 0.0692, 0.9428, 0.9457], ["Si", 0.7205, 0.454, 0.8281], ["O", 0.8055, 0.9837, 0.7593], ["O", 0.9753, 0.631, 0.6328], ["Ta", 0.2963, 0.5791, 0.5602], ["O", 0.1239, 0.961, 0.8265], ["O", 0.8445, 0.2373, 0.5386], ["Si", 0.9288, 0.9484, 0.5688], ["Si", 0.1654, 0.8531, 0.586], ["O", 0.4082, 0.5734, 0.8636], ["Si", 0.147, 0.1156, 0.4893], ["O", 0.8423, 0.7, 0.7007], ["O", 0.6971, 0.5902, 0.441], ["O", 0.4268, 0.3288, 0.4481], ["O", 0.0517, 0.9098, 0.5764], ["Ta", 0.2363, 0.2324, 0.915], ["Si", 0.0424, 0.3913, 0.9273], ["Si", 0.0554, 0.0948, 0.6887], ["O", 0.7172, 0.2912, 0.7229], ["O", 0.8328, 0.2325, 0.8796], ["O", 0.2354, 0.8352, 0.5487], ["O", 0.8533, 0.8192, 0.9815], ["N", 0.8597, 0.9585, 0.6115], ["Si", 0.6111, 0.0151, 0.5851], ["O", 0.2402, 0.2679, 0.609], ["O", 0.7922, 0.547, 0.5038], ["Si", 0.2557, 0.4986, 0.6445], ["O", 0.7343, 0.484, 0.6936], ["Si", 0.7806, 0.8488, 0.5942], ["Si", 0.0048, 0.7397, 0.7713], ["O", 0.7675, 0.5253, 0.7932], ["O", 0.3848, 0.5148, 0.6497], ["O", 0.3592, 0.156, 0.8771]]}, "definitions": "The barrier for holes is the channel's valence edge less the insulator's, and that for electrons is the insulator's conduction edge less the channel's. By our own rule, the glass's valence edge passes over one filled level for every 20 anions, which in oxides usually puts it 0.2 to 0.7 eV under the highest, and with nitrogen can put it further. Its conduction edge passes over up to as many empty levels that are spread over fewer than ten atoms.", "run_times": ["r²SCAN and HSE06 on the channel's crystal in our DFT code (8 atoms): 64 s on 16 vCPUs (AMD EPYC).", "melt, quench and vibrations of the glass with PET-MAD, 6 runs (116 atoms): 1,273 to 3,053 s each on 4 vCPUs (AMD EPYC, Intel Xeon).", "r²SCAN relaxation of the glass in our DFT code, 6 runs (116 atoms): 181 to 275 s each on 16 vCPUs (AMD EPYC, Intel Xeon).", "levels of the glass in our DFT code, once with HSE06 and twice with dielectric-dependent PBE0, 6 runs (116 atoms): 162 to 408 s each on 16 vCPUs (AMD EPYC, Intel Xeon).", "melt and quench of the insulator on the channel with PET-MAD, 10 runs (273 atoms): 1,223 to 1,454 s each on 16 vCPUs (AMD EPYC).", "r²SCAN relaxation of the stack in our DFT code, 10 runs (273 atoms): 373 to 966 s each on 16 vCPUs (AMD EPYC, Intel Xeon)."]}